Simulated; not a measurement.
{"formula": "AuSn", "space_group": "P6_3/mmc", "property": "relaxed structure and ground state", "method": {"name": "B3LYP", "program": "dft", "in_general": "The crystal is relaxed with density functional theory in a plane-wave PAW code, using B3LYP, a hybrid functional that was fitted to molecules, with a fifth of exact exchange, with spin. DFT starts from a learned potential's guess (PET-MAD or PET-OMat) where that lies near the starting structure, and from the starting structure too where the guess goes far. A few collinear magnetic orders are tried wherever a moment survives, and the relaxation keeps the starting symmetry unless such an order lowers it. All this is at 0 K, for perfectly ordered crystals, without zero-point energy, spin–orbit coupling, a Hubbard U or long-range dispersion forces. Here r²SCAN relaxes each crystal first and searches its magnetic orders. B3LYP then relaxes it again on a coarser k-mesh, and its energy is corrected to the usual mesh by the change that r²SCAN shows between the two. In HSE06, where we tested it, that leaves an error of about 2 meV per atom in an insulator, and up to 20 in a metal. Where both functionals give a crystal no moments and a gap of over 0.15 eV, and r²SCAN shows that the coarser mesh displaces its structure, that is corrected in the same way."}, "notes": ["B3LYP began from r²SCAN's result, and ran on a coarser k-mesh. Its energy is corrected to the usual mesh by the change that r²SCAN shows between the two, which in a metal leaves it uncertain by 5 to 20 meV per atom."], "structure": {"cell": {"a": 4.473, "c": 5.752}, "sites": [["Au", "2a", 0, 0, 0], ["Sn", "2c", "1/3", "2/3", 0.25]], "relaxed_in": "B3LYP", "starting_structure": "a measured one from the Crystallography Open Database", "before_relaxation": {"space_group": "P6_3/mmc", "cell": {"a": 4.323, "c": 5.523}, "sites": [["Au", "2a", 0, 0, 0], ["Sn", "2c", "1/3", "2/3", 0.25]]}}, "values": {"volume_Å3_per_atom": 24.92, "density_g_per_cm3": 10.52, "formation_energy_eV_per_atom": -0.088, "band_gap_eV": 0.0, "magnetic_order": "none"}, "measured": ["Measured at an unlisted temperature: a = 4.323 Å and c = 5.523 Å (Zeitschrift für Physikalische Chemie, Abteilung B: Chemie der Elementarprozesse, Aufbau der Materie 14, 91, 1931; COD 1510301). Cells that old were often given in kX units, and so may be 0.2% too short. The relaxed volume is 11.5% larger."], "notes_on_the_results": {"notes": ["Relaxed AuSn: space group P6_3/mmc, 4 atoms in the primitive cell, 24.92 Å³ per atom, 10.52 g/cm³", "Neighbours: Au has 2 Au at 2.88 Å and 6 Sn at 2.96 Å. Sn has 6 Au at 2.96 Å. The shortest Sn–Sn distance is 3.87 Å.", "Formation energy: −0.088 eV per atom, from fcc Au (space group Fm-3m) and grey Sn (space group Fd-3m).", "Magnetism: no moments. No lower state with moments came from a search in r²SCAN.", "r²SCAN had relaxed the crystal to 23.00 Å³ per atom.", "Band gap (B3LYP): none, so it is a metal."]}, "run_times": {"this_calculation": ["r²SCAN single point, 6 runs (4 atoms): from 4 s (448 k-points, spin-polarised, light settings) to 11 s (108 k-points, spin-polarised) on 4 vCPUs, summing to 41 s.", "r²SCAN relaxation (4 atoms, 567 k-points, 4 steps): 7 s on 16 vCPUs (AMD EPYC).", "r²SCAN relaxation (4 atoms, 2,700 k-points, 5 steps): 27 s on 4 vCPUs (Intel Xeon 6975P-C).", "B3LYP relaxation (4 atoms, 294 k-points, 5 steps): 3.1 min on 16 vCPUs (Intel Xeon).", "Together these used 56 vCPU-minutes."]}}